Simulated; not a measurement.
{"material": "amorphous SiO₂/largely crystalline HfO₂ with an oxide layer of 75% Rb and 25% Ga", "family": "dipole layers between amorphous silica and largely crystalline hafnia", "design": {"dopant": "Ga", "codopant": "Rb", "share": 75}, "added_cations_1e14_per_cm2": {"Ga": 1.81, "Rb": 5.44}, "method": "Learned potentials made this structure. NEP89 quenched the two films, and PET-MAD relaxed them, and then, with every mass set to 25 u, melted the middle of the stack at 5000 K, held it at 3200 K for 4.5 ps, cooled it to 1400 K in 9 ps and then to 100 K, and relaxed it. r²SCAN at 500 eV (PAW, Γ point, dipole correction) then relaxed it for up to 12 steps, towards 0.12 eV/Å. Atoms tagged 0 stayed where the potentials put them, and those tagged 2 moved as one body. The undoped stacks' and crystalline oxides' values were calculated beforehand in the DFT code, with the same PAW files. A threshold shift is the vacuum step of a blank, which is the same stack with a layer of HfO₂, less this stack's.", "check_against_measurements": "This method missed its check: for six elements, differences between mean shifts were 0.32 V off, where 0.25 was allowed and predicting no change gives 0.44. That supports a large change's direction, and not its size. The other quantities are unchecked. No measured shift was compared for Ga. No measured shift was compared for Rb.", "limits": "There is no silicon channel, gate metal or fixed charge, and the layer was put at the interface by hand. The potentials have no explicit long-range electrostatics. PET-MAD's energies favour large dipoles more than r²SCAN's do, so it probably exaggerates differences between layers. The slab's free faces can set its gap. The melt's height is fixed by an assumed volume for each oxide, which the added thickness mostly repeats.", "note": "This is one small glass. Its step scatters from glass to glass by 0.6 to 1.2 V, depending on the layer, so only the mean of many is a prediction. A state's shares are as the DFT code divides it among the atoms, and another division would give other shares.", "zero_of_the_shifts": "The blank only adds HfO₂ to HfO₂, which should shift nothing, yet its vacuum step lies 0.26 ± 0.05 V from that of the stack with no layer, for an unknown cause. So the zero of these shifts is unsure by about that much, and those from the blank were mostly more negative than the measured ones.", "threshold_shift_of_all_cells_V": {"mean": -1.394, "standard_error": 0.114, "cells": 125, "mean_from_the_stack_with_no_layer": -1.127}, "r2SCAN": {"vacuum_step_hafnia_less_silica_eV": 0.583, "slab_gap_eV": 2.774, "highest_filled_state_shares": {"Si": 0.01, "O": 0.94, "Hf": 0.02, "Rb": 0.02, "Ga": 0.02}, "lowest_empty_state_shares": {"Si": 0.34, "O": 0.63, "Hf": 0.0, "Rb": 0.03, "Ga": 0.0}, "threshold_shift_V": -2.362, "largest_force_left_eV_per_angstrom": 0.112, "dopants": {"Ga": {"effective_coordination_number": 3.9, "oxygen_bond_angstrom": 1.843, "share_of_its_oxygens_on_Si": 0.14, "share_of_its_oxygens_on_Hf": 0.71}, "Rb": {"effective_coordination_number": 4.63, "oxygen_bond_angstrom": 2.853, "share_of_its_oxygens_on_Si": 0.36, "share_of_its_oxygens_on_Hf": 0.64}}, "Si_O_Si_bridges": 45, "oxygens_on_one_Si": 5, "O_O_bonds": 0}, "structure_from_the_learned_potentials": {"cell_angstrom": [10.5, 10.5, 29.0], "elements": "Si O O Si O O O O O O O O O O Si O O O O Si O Si O Si O O O Si O O Si O Si Si O O O O O Si O O Si Si Si Si Si O O O O O O Si Si O O O Si Si Si Si O O O O O O Si Si O O O O O Hf O O Hf Hf O O O Hf Hf O Hf O Hf O O Hf O O O O O O O O O O Hf Hf O Hf O Hf Hf Hf O O Hf O O O O O O O O Hf O O O O O O Hf O O Hf O Hf Hf O Hf O Hf Hf Hf O O O Rb Ga Rb O Rb Rb O O O O Rb O Ga Rb", "tags": "01100000110010110111111101010010011001101110101111100110110000110000011012222112121222122211122222122121112111112111221112112121122211112221212211111111111111", "positions_angstrom": [[5.218, 5.362, 7.893], [0.376, 6.667, 11.185], [8.044, 3.626, 9.196], [4.324, 3.213, 6.004], [1.137, 1.319, 5.82], [6.629, 0.207, 6.022], [0.399, 10.289, 7.974], [4.559, 6.758, 7.334], [1.824, 5.505, 9.057], [3.151, 6.911, 10.78], [2.836, 3.386, 5.362], [2.194, 7.564, 6.55], [1.195, 8.223, 9.483], [7.838, 1.337, 8.139], [1.516, 3.859, 9.019], [8.797, 6.101, 9.744], [4.456, 1.588, 6.133], [8.301, 7.22, 12.092], [5.787, 6.452, 11.703], [8.864, 10.273, 11.195], [5.087, 5.434, 9.501], [4.093, 10.092, 9.249], [2.884, 0.616, 9.481], [4.204, 4.088, 13.329], [0.028, 6.51, 5.401], [9.357, 8.786, 10.099], [10.154, 7.907, 7.555], [9.315, 7.114, 10.875], [5.563, 3.87, 5.128], [4.366, 4.037, 7.426], [2.738, 1.637, 10.758], [4.326, 9.26, 6.181], [7.028, 4.199, 5.83], [9.169, 4.737, 8.929], [6.944, 6.498, 14.272], [3.38, 8.829, 8.546], [7.637, 2.713, 6.038], [4.779, 9.597, 10.658], [5.557, 3.144, 12.994], [1.472, 2.885, 6.098], [6.112, 8.619, 12.882], [7.32, 9.896, 10.927], [5.955, 9.762, 11.772], [0.607, 7.782, 6.231], [1.683, 6.792, 10.081], [0.201, 0.11, 6.352], [6.761, 7.111, 12.841], [3.843, 4.719, 11.845], [4.298, 2.025, 10.98], [4.695, 5.168, 14.358], [5.766, 0.623, 12.631], [1.792, 2.91, 7.69], [9.182, 0.542, 6.041], [4.477, 5.884, 10.953], [7.939, 2.045, 9.587], [9.522, 5.233, 7.451], [6.815, 2.136, 10.74], [1.89, 1.056, 11.924], [10.381, 8.952, 8.787], [7.81, 1.194, 6.538], [5.103, 0.162, 6.574], [3.623, 8.076, 7.12], [10.451, 3.918, 9.473], [9.132, 1.144, 10.321], [5.194, 0.178, 8.182], [0.514, 9.245, 5.517], [6.644, 5.122, 7.125], [0.252, 3.848, 5.625], [9.777, 5.136, 5.864], [5.619, 2.044, 11.833], [2.191, 3.098, 10.229], [8.309, 4.967, 5.142], [1.454, 10.262, 18.022], [5.503, 8.549, 22.048], [5.504, 5.83, 21.863], [2.006, 7.084, 23.445], [2.005, 5.831, 21.863], [7.085, 7.248, 19.775], [9.047, 6.062, 19.713], [5.501, 1.829, 23.436], [9.129, 4.712, 18.246], [3.751, 0.536, 23.801], [3.768, 10.443, 20.061], [7.252, 9.667, 22.333], [0.253, 4.422, 22.351], [2.0, 3.304, 22.054], [5.712, 5.784, 16.022], [7.249, 2.976, 23.871], [9.0, 1.829, 23.439], [9.002, 3.307, 22.058], [2.317, 2.469, 18.862], [3.819, 3.665, 18.307], [6.034, 10.16, 17.983], [7.252, 8.231, 23.867], [1.996, 0.581, 21.85], [9.007, 5.835, 21.869], [8.999, 0.582, 21.85], [2.005, 8.551, 22.047], [6.927, 4.134, 16.479], [0.25, 2.976, 23.872], [5.501, 0.578, 21.849], [3.735, 4.678, 20.238], [3.752, 4.419, 22.343], [1.861, 0.702, 19.694], [0.762, 2.952, 16.449], [5.377, 6.192, 19.829], [3.754, 8.233, 23.866], [2.053, 6.079, 19.824], [7.321, 3.539, 18.39], [0.265, 3.355, 18.379], [7.31, 4.717, 20.149], [5.329, 2.365, 18.495], [5.503, 7.083, 23.446], [2.921, 3.209, 13.79], [3.695, 7.238, 19.62], [5.435, 5.062, 18.22], [7.249, 0.534, 23.806], [3.756, 5.788, 23.818], [7.303, 9.885, 20.202], [9.01, 9.934, 18.076], [1.459, 5.354, 15.116], [3.754, 9.667, 22.329], [7.306, 1.959, 19.908], [0.418, 7.237, 19.851], [7.254, 5.788, 23.823], [6.526, 7.454, 16.914], [9.004, 8.554, 22.055], [0.199, 9.883, 20.231], [8.948, 0.822, 19.639], [5.503, 3.303, 22.052], [0.261, 5.788, 23.826], [1.999, 1.829, 23.438], [0.136, 1.923, 19.853], [5.686, 0.678, 19.646], [7.342, 8.612, 18.286], [1.193, 7.72, 17.015], [0.254, 9.669, 22.331], [0.248, 0.534, 23.806], [9.006, 7.086, 23.452], [0.188, 8.7, 18.429], [7.252, 4.421, 22.348], [0.294, 4.69, 20.196], [3.75, 2.977, 23.867], [0.258, 8.232, 23.865], [0.432, 3.246, 12.499], [2.152, 3.682, 15.447], [5.658, 1.691, 15.568], [1.964, 5.045, 18.077], [3.755, 9.083, 17.177], [9.276, 5.968, 15.735], [3.701, 3.47, 16.401], [3.936, 6.554, 16.504], [8.938, 2.239, 18.014], [9.058, 7.421, 18.174], [1.712, 9.109, 12.794], [9.586, 10.083, 12.542], [2.167, 6.27, 16.499], [9.91, 0.739, 15.759]]}, "structure_after_r2SCAN": {"cell_angstrom": [10.5, 10.5, 29.0], "elements": "Si O O Si O O O O O O O O O O Si O O O O Si O Si O Si O O O Si O O Si O Si Si O O O O O Si O O Si Si Si Si Si O O O O O O Si Si O O O Si Si Si Si O O O O O O Si Si O O O O O Hf O O Hf Hf O O O Hf Hf O Hf O Hf O O Hf O O O O O O O O O O Hf Hf O Hf O Hf Hf Hf O O Hf O O O O O O O O Hf O O O O O O Hf O O Hf O Hf Hf O Hf O Hf Hf Hf O O O Rb Ga Rb O Rb Rb O O O O Rb O Ga Rb", "tags": "01100000110010110111111101010010011001101110101111100110110000110000011012222112121222122211122222122121112111112111221112112121122211112221212211111111111111", "positions_angstrom": [[5.218, 5.362, 7.893], [0.423, 6.693, 11.191], [8.053, 3.653, 9.167], [4.324, 3.213, 6.004], [1.137, 1.319, 5.82], [6.629, 0.207, 6.022], [0.399, 10.289, 7.974], [4.559, 6.758, 7.334], [1.856, 5.492, 9.091], [3.205, 6.979, 10.724], [2.836, 3.386, 5.362], [2.194, 7.564, 6.55], [1.196, 8.211, 9.451], [7.838, 1.337, 8.139], [1.526, 3.848, 9.041], [8.856, 6.129, 9.74], [4.456, 1.588, 6.133], [8.345, 7.303, 12.04], [5.85, 6.558, 11.634], [8.883, 10.327, 11.182], [5.15, 5.47, 9.482], [4.092, 10.095, 9.257], [2.875, 0.604, 9.513], [4.325, 4.246, 13.254], [0.028, 6.51, 5.401], [9.374, 8.819, 10.084], [10.154, 7.907, 7.555], [9.374, 7.158, 10.859], [5.563, 3.87, 5.128], [4.366, 4.037, 7.426], [2.738, 1.619, 10.799], [4.326, 9.26, 6.181], [7.028, 4.199, 5.83], [9.19, 4.754, 8.938], [7.104, 6.642, 14.213], [3.38, 8.829, 8.546], [7.637, 2.713, 6.038], [4.81, 9.63, 10.647], [5.643, 3.25, 12.91], [1.472, 2.885, 6.098], [6.156, 8.697, 12.859], [7.345, 9.949, 10.89], [5.986, 9.831, 11.752], [0.607, 7.782, 6.231], [1.719, 6.811, 10.088], [0.201, 0.11, 6.352], [6.819, 7.204, 12.784], [3.907, 4.775, 11.745], [4.29, 2.046, 10.98], [4.867, 5.403, 14.154], [5.806, 0.694, 12.608], [1.792, 2.91, 7.69], [9.182, 0.542, 6.041], [4.536, 5.973, 10.913], [7.947, 2.075, 9.571], [9.522, 5.233, 7.451], [6.79, 2.167, 10.674], [1.929, 1.039, 11.992], [10.381, 8.952, 8.787], [7.81, 1.194, 6.538], [5.103, 0.162, 6.574], [3.623, 8.076, 7.12], [10.46, 3.919, 9.469], [9.147, 1.2, 10.312], [5.194, 0.178, 8.182], [0.514, 9.245, 5.517], [6.644, 5.122, 7.125], [0.252, 3.848, 5.625], [9.777, 5.136, 5.864], [5.628, 2.102, 11.802], [2.16, 3.058, 10.248], [8.309, 4.967, 5.142], [1.673, 10.702, 17.792], [5.725, 9.002, 21.841], [5.726, 6.282, 21.657], [2.228, 7.537, 23.238], [2.227, 6.283, 21.657], [7.302, 7.696, 19.591], [9.263, 6.499, 19.516], [5.723, 2.282, 23.23], [9.323, 5.133, 18.07], [3.973, 0.988, 23.595], [3.98, 10.866, 19.85], [7.474, 10.119, 22.127], [0.475, 4.874, 22.144], [2.222, 3.757, 21.848], [5.847, 6.091, 15.89], [7.472, 3.429, 23.664], [9.222, 2.282, 23.233], [9.225, 3.76, 21.852], [2.506, 2.896, 18.666], [4.02, 4.08, 18.172], [6.25, 10.582, 17.768], [7.474, 8.683, 23.66], [2.218, 1.033, 21.643], [9.229, 6.288, 21.663], [9.222, 1.035, 21.644], [2.227, 9.004, 21.84], [7.098, 4.433, 16.317], [0.472, 3.428, 23.666], [5.723, 1.031, 21.643], [3.951, 5.127, 20.034], [3.975, 4.872, 22.137], [2.073, 1.119, 19.49], [0.939, 3.368, 16.299], [5.607, 6.628, 19.631], [3.976, 8.685, 23.659], [2.284, 6.528, 19.631], [7.539, 3.936, 18.231], [0.465, 3.779, 18.236], [7.508, 5.169, 19.946], [5.503, 2.772, 18.35], [5.726, 7.535, 23.239], [3.052, 3.381, 13.757], [3.926, 7.67, 19.374], [5.627, 5.479, 18.023], [7.472, 0.987, 23.6], [3.978, 6.24, 23.612], [7.53, 10.315, 19.982], [9.22, 10.353, 17.849], [1.67, 5.741, 14.9], [3.976, 10.12, 22.123], [7.518, 2.379, 19.705], [0.664, 7.683, 19.595], [7.476, 6.24, 23.617], [6.71, 7.787, 16.769], [9.226, 9.006, 21.849], [0.415, 10.312, 19.999], [9.166, 1.235, 19.447], [5.725, 3.756, 21.845], [0.483, 6.241, 23.62], [2.222, 2.282, 23.231], [0.349, 2.348, 19.688], [5.895, 1.083, 19.451], [7.551, 9.02, 18.078], [1.341, 8.175, 16.685], [0.477, 10.122, 22.125], [0.47, 0.987, 23.6], [9.228, 7.538, 23.245], [0.401, 9.137, 18.186], [7.474, 4.874, 22.142], [0.519, 5.14, 19.986], [3.973, 3.429, 23.66], [0.48, 8.684, 23.659], [0.537, 3.346, 12.582], [2.337, 4.083, 15.354], [5.835, 2.018, 15.562], [2.167, 5.5, 17.87], [3.976, 9.5, 16.938], [9.459, 6.32, 15.594], [3.936, 3.974, 16.25], [4.1, 7.004, 16.192], [9.166, 2.652, 17.839], [9.269, 7.843, 17.973], [1.691, 9.086, 13.145], [9.612, 10.125, 12.518], [2.34, 6.689, 16.303], [10.135, 1.149, 15.624]]}, "run_times": ["melt and quench of 2 cells with the learned potential PET-MAD, 64 runs (158 atoms): 2,617 to 5,335 s each on 4 vCPUs (AMD EPYC, Intel Xeon).", "r²SCAN relaxation, 125 runs (158 atoms): 124 to 1,173 s each on 16 vCPUs (AMD EPYC, Intel Xeon).", "HSE06 single point, 4 runs (158 atoms): 615 to 832 s each on 16 vCPUs (Intel Xeon)."]}